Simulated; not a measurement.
{"formula": "Rb2YGaSi4O12", "space_group": "C2/c", "property": "band gap", "method": {"name": "HSE06, without phonons or spin–orbit coupling, but for the values that name the coupling", "program": "dft", "known_error": "In our tests on crystals other than halides to which it gave 4 to 6 eV, HSE06 missed 14 measured band gaps by 0.4 eV on average, nearly always too narrow, and 28 edges of absorption by as much, either way."}, "values": {"band_gap_eV": 6.0, "gap_type": "direct", "valence_top_at": "Γ", "conduction_bottom_at": "Γ", "least_direct_gap_eV": 6.0, "band_gap_with_spin_orbit_eV": 6.0}, "structure": {"cell": {"a": 26.933, "b": 7.27, "c": 14.881, "beta": 123.23}, "sites": [["Rb", "8f", 0.0352, 0.2341, 0.4537], ["Rb", "8f", 0.191, 0.006, 0.9654], ["Y", "8f", 0.2312, 0.2178, 0.7503], ["Ga", "8f", 0.0696, 0.2017, 0.7253], ["Si", "8f", 0.0623, 0.2732, 0.922], ["Si", "8f", 0.1198, 0.1402, 0.161], ["Si", "8f", 0.1634, 0.4758, 0.2973], ["Si", "8f", 0.1686, 0.4707, 0.5102], ["O", "8f", 0.0054, 0.3298, 0.6204], ["O", "8f", 0.0667, 0.1384, 0.8405], ["O", "8f", 0.0724, 0.0081, 0.1632], ["O", "8f", 0.0928, 0.1569, 0.0327], ["O", "8f", 0.0981, 0.4639, 0.9411], ["O", "8f", 0.1132, 0.3425, 0.2031], ["O", "8f", 0.1416, 0.3107, 0.7733], ["O", "8f", 0.1734, 0.2927, 0.5777], ["O", "8f", 0.1786, 0.4044, 0.4138], ["O", "8f", 0.1878, 0.0749, 0.2272], ["O", "8f", 0.2124, 0.3623, 0.0763], ["O", "8f", 0.2228, 0.4807, 0.2968]], "relaxed_in": "r²SCAN", "starting_structure": "a measured one from the Crystallography Open Database"}, "ground_state": {"method": "r²SCAN", "program": "dft", "energy_above_hull_meV_per_atom": 0, "band_gap_eV": 4.93, "magnetic_order": "none"}, "notes_on_the_results": {"notes": ["Spin–orbit coupling doesn't change the gap in r²SCAN on this structure, and so is taken not to change HSE06's."]}, "run_times": {"this_property": ["HSE06 single point with band energies (80 atoms, 9 k-points, bands at 1 k-point): 91 s on 32 vCPUs (Intel Xeon).", "r²SCAN+SOC single point with band energies (80 atoms, 12 k-points, with a search for the band edges over many further k-points): 87 s on 16 vCPUs (AMD EPYC).", "Together these used 72 vCPU-minutes.", "Of these, the runs added for a study of the band edges with spin–orbit coupling (methods run: r²SCAN+SOC) used 23 vCPU-minutes.", "A calculation may also rest on runs that weren't added for it."]}}